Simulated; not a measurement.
{"formula": "In3VO6", "space_group": "R-3", "property": "phonon spectrum", "method": {"name": "harmonic phonons by finite displacements in r²SCAN+U", "program": "Our DFT code for the forces and phonopy 4.13 for the interpolation, with our own scripts for the force constants and sums", "known_error": "In our tests of r²SCAN, 11 of 136 crystals with a measured structure had an imaginary mode, and in 7 crystals whose lowest mode was at 20i to 73i cm⁻¹, VASP's lay within 9 cm⁻¹ of it."}, "notes": ["Those differ slightly, which adds to the error of any difference between the runs, and can by itself fail a check.", "The force constants are from frozen waves at 4 distinct wavevectors, on a superlattice that is at least 12 Å across.", "The LO–TO splitting is from Born charges and ε∞ found by perturbation theory in our DFT code with PBEsol+U, on the crystal as relaxed in PBEsol+U, with a U of 2.4 eV on V, so the longitudinal modes and the highest frequency are less sure than the rest.", "The zone's boundary is listed only where a wave doubles the cell.", "The dispersion's lines are in the reciprocal axes of the conventional cell, and run from Γ up to the wave that doubles the primitive cell. A point with * is interpolated, which is least sure for the lowest branches, and can make a real mode imaginary. At ζ = 0 the longitudinal modes have their shift for that direction.", "A negative frequency is an imaginary one.", "Wavevectors q are in the reciprocal axes of the conventional cell.", "The remaining notes are on the crystal's structure and ground state.", "In our tests on oxides, the gap in r²SCAN with a U missed measured ones by 0.5 eV on average, and was about as often too wide as too narrow.", "r²SCAN+U can choose the wrong magnetic order, or give one to a crystal that really has none."], "caution": "Some of these results are doubtful; see the notes after them.", "values": {"has_imaginary_modes": true, "most_imaginary_frequency_cm-1": -128, "most_imaginary_at": "q = (0, 1/2, 1)", "highest_frequency_cm-1": 669, "optical_frequencies_at_gamma_cm-1": [86, 86, 100, 100, 112, 134, 143, 143, 150, 155, 155, 169, 194, 194, 206, 221, 221, 241, 266, 266, 278, 279, 279, 296, 296, 310, 321, 321, 337, 346, 346, 361, 366, 366, 368, 399, 399, 402, 422, 430, 435, 435, 454, 455, 455, 505, 510, 510, 533, 533, 579, 579, 585, 591, 591, 635, 663], "frequencies_at_zone_boundary_cm-1": {"q = (0, 1/2, 1)": [-128, 89, 97, 104, 104, 108, 111, 115, 135, 141, 150, 156, 156, 164, 178, 179, 185, 188, 198, 226, 242, 252, 255, 267, 272, 286, 290, 294, 302, 313, 314, 325, 328, 338, 355, 355, 373, 378, 394, 397, 404, 411, 421, 433, 450, 478, 488, 490, 500, 530, 531, 545, 562, 564, 578, 589, 615, 636, 643, 665], "q = (0, 0, 3/2)": [61, 61, 97, 97, 110, 112, 112, 118, 118, 128, 139, 155, 156, 156, 175, 175, 189, 216, 216, 221, 257, 261, 263, 263, 273, 273, 285, 293, 293, 300, 303, 303, 323, 323, 361, 361, 370, 380, 382, 382, 404, 424, 424, 426, 443, 457, 457, 500, 524, 524, 537, 537, 561, 599, 601, 601, 603, 603, 655, 667], "q = (1/2, 0, 1/2)": [61, 77, 78, 78, 103, 119, 121, 127, 129, 142, 143, 151, 152, 152, 177, 181, 198, 203, 212, 223, 228, 257, 268, 275, 276, 280, 281, 295, 298, 310, 328, 329, 338, 343, 353, 367, 376, 382, 390, 395, 407, 420, 437, 445, 457, 472, 473, 495, 503, 508, 540, 541, 554, 564, 579, 589, 612, 628, 644, 664]}, "dispersion_cm-1": {"(ζ, 0, 0)": {"ζ = 0": [0, 0, 0, 86, 86, 100, 100, 112, 134, 143, 143, 150, 155, 155, 169, 194, 194, 206, 221, 221, 241, 266, 273, 278, 279, 291, 296, 296, 310, 321, 323, 337, 346, 346, 361, 366, 368, 375, 399, 402, 422, 430, 434, 435, 435, 454, 455, 501, 505, 510, 533, 533, 553, 579, 585, 591, 591, 624, 635, 663], "ζ = 3/4*": [-79, 59, 89, 97, 107, 112, 119, 130, 139, 140, 147, 151, 154, 163, 171, 177, 185, 199, 205, 216, 246, 253, 266, 269, 275, 280, 285, 296, 301, 308, 316, 323, 331, 334, 349, 354, 367, 382, 395, 403, 406, 419, 424, 432, 440, 468, 478, 487, 512, 521, 533, 544, 556, 581, 583, 594, 611, 621, 650, 667], "ζ = 3/2": [-128, 89, 97, 104, 104, 108, 111, 115, 135, 141, 150, 156, 156, 164, 178, 179, 185, 188, 198, 226, 242, 252, 255, 267, 272, 286, 290, 294, 302, 313, 314, 325, 328, 338, 355, 355, 373, 378, 394, 397, 404, 411, 421, 433, 450, 478, 488, 490, 500, 530, 531, 545, 562, 564, 578, 589, 615, 636, 643, 665]}, "(ζ, ζ, 0)": {"ζ = 0": [0, 0, 0, 86, 86, 100, 100, 112, 134, 143, 143, 150, 155, 155, 169, 194, 194, 206, 221, 221, 241, 266, 273, 278, 279, 291, 296, 296, 310, 321, 323, 337, 346, 346, 361, 366, 368, 375, 399, 402, 422, 430, 434, 435, 435, 454, 455, 501, 505, 510, 533, 533, 553, 579, 585, 591, 591, 624, 635, 663], "ζ = 1/3*": [-73, 78, 90, 96, 102, 110, 120, 127, 135, 137, 142, 145, 154, 169, 179, 181, 192, 198, 209, 215, 243, 254, 259, 270, 274, 279, 287, 291, 305, 313, 313, 323, 330, 344, 345, 363, 368, 384, 395, 398, 406, 421, 427, 432, 445, 476, 485, 492, 499, 521, 533, 550, 559, 562, 573, 589, 616, 631, 642, 664], "ζ = 1/2": [-128, 89, 97, 104, 104, 108, 111, 115, 135, 141, 150, 156, 156, 164, 178, 179, 185, 188, 198, 226, 242, 252, 255, 267, 272, 286, 290, 294, 302, 313, 314, 325, 328, 338, 355, 355, 373, 378, 394, 397, 404, 411, 421, 433, 450, 478, 488, 490, 500, 530, 531, 545, 562, 564, 578, 589, 615, 636, 643, 665]}, "(0, 0, ζ)": {"ζ = 0": [0, 0, 0, 86, 86, 100, 100, 112, 134, 143, 143, 150, 155, 155, 169, 194, 194, 206, 221, 221, 242, 266, 266, 279, 279, 295, 296, 296, 310, 321, 321, 338, 346, 346, 361, 366, 366, 384, 399, 399, 404, 422, 435, 435, 454, 455, 455, 481, 510, 510, 533, 533, 552, 579, 579, 591, 591, 628, 635, 663], "ζ = 3/4*": [-46, -46, 90, 90, 113, 121, 121, 125, 141, 146, 149, 149, 160, 160, 165, 181, 181, 203, 205, 205, 253, 256, 256, 279, 279, 281, 287, 302, 302, 310, 310, 326, 330, 330, 362, 362, 374, 387, 404, 404, 410, 417, 417, 424, 453, 473, 473, 482, 516, 516, 535, 535, 557, 581, 581, 606, 606, 614, 650, 669], "ζ = 7/8*": [-52, -52, 92, 92, 113, 118, 118, 129, 144, 148, 148, 150, 158, 158, 165, 180, 180, 203, 204, 204, 255, 255, 255, 276, 280, 280, 285, 301, 301, 311, 311, 319, 327, 327, 361, 361, 378, 382, 403, 403, 410, 413, 413, 426, 450, 470, 470, 484, 519, 519, 535, 535, 558, 584, 584, 607, 607, 610, 652, 669], "ζ = 3/2": [61, 61, 97, 97, 110, 112, 112, 118, 118, 128, 139, 155, 156, 156, 175, 175, 189, 216, 216, 221, 257, 261, 263, 263, 273, 273, 285, 293, 293, 300, 303, 303, 323, 323, 361, 361, 370, 380, 382, 382, 404, 424, 424, 426, 443, 457, 457, 500, 524, 524, 537, 537, 561, 599, 601, 601, 603, 603, 655, 667]}}, "density_of_states": {"bin_width_cm-1": 40, "percent_of_modes": [0, 2, 8, 10, 8, 4, 9, 9, 8, 8, 6, 5, 5, 6, 5, 4, 3], "percent_imaginary": 1.2}, "mean_frequency_cm-1": null, "zero_point_energy_meV_per_atom": null, "vibrational_entropy_J_per_K_mol_atoms": null, "isochoric_heat_capacity_J_per_K_mol_atoms": null}, "structure": {"cell": {"a": 9.013, "c": 10.575}, "sites": [["In", "18f", 0.0421, 0.2676, 0.2061], ["V", "3a", 0, 0, 0], ["V", "3b", 0, 0, 0.5], ["O", "18f", 0.0246, 0.2061, 0.4023], ["O", "18f", 0.0261, 0.186, 0.8807]], "relaxed_in": "r²SCAN+U (U = 1 eV on V)", "starting_structure": "a calculated one from the Alexandria database"}, "ground_state": {"method": "r²SCAN+U", "program": "our DFT code", "energy_above_hull_meV_per_atom": 31, "magnetic_order": "ferromagnetic", "kind_of_order_is_decided_in_this_method": false}, "notes_on_the_results": {"notes": ["There are imaginary modes at 1 of the 4 wavevectors that were calculated. The lowest calculated mode is 128i cm⁻¹ at q = (0, 1/2, 1). It has 73% of its kinetic energy on O and 27% on In. O moves furthest. So the crystal would distort at 0 K, unless zero-point motion prevents it. Heat can make such a structure stable, which harmonic phonons can't show.", "The optical frequencies at Γ are without the shift of the longitudinal modes, which takes none above the highest.", "The sums over the modes don't count as values, since they need every mode to be real. With every imaginary mode, which is 1.2% of all, taken as a real one of the same size, the sums over the zone give a mean frequency of 328 cm⁻¹, a zero-point energy of 61.0 meV per atom, and at 298 K an entropy of 20.6 and a heat capacity of 19.8 J/(K·mol of atoms). The lowest gap in the spectrum runs from 655 to 663 cm⁻¹.", "The forces are those of its calculated ferromagnetic order at 0 K.", "The remaining notes are on the crystal's structure and ground state.", "The magnetic order is undecided, since the lowest states are too close to rank with confidence.", "The gap depends on the order: in r²SCAN+U and on the same k-points, another state, with a net moment of 1.0 μB per formula unit, has a gap that is 0.13 eV wider."]}, "run_times": {"this_property": ["Our DFT code, r²SCAN+U single point, 96 runs (spin-polarised): from 22 s (20 atoms, 256 k-points) to 7.6 min (40 atoms, 128 k-points) on 16 vCPUs (AMD EPYC), summing to 7.6 h.", "Our DFT code, PBEsol+U single point (20 atoms, 54 k-points, spin-polarised): 40 s on 4 vCPUs (Intel Xeon Platinum 8259CL).", "Our DFT code, PBEsol+U search for the lowest filling of the orbitals, 3 runs (20 atoms, spin-polarised, light settings): from 16 s (12 k-points) to 12 min (3×3×3 k-mesh) on 4 vCPUs, summing to 14 min.", "Our DFT code, PBEsol+U single point, 9 runs (20 atoms, spin-polarised): from 9 s (3×3×3 k-mesh, light settings) to 61 s (54 k-points) on 4 vCPUs, summing to 3.9 min.", "Our DFT code, PBEsol+U single point (20 atoms, 192 k-points, spin-polarised): 39 s on 16 vCPUs (AMD EPYC).", "Our DFT code, PBEsol+U relaxation, 2 runs (20 atoms, spin-polarised): 5.8 min (81 k-points, 9 steps) and 9.8 min (90 k-points, 21 steps) on 4 vCPUs.", "Our DFT code, PBEsol+U relaxation (20 atoms, 90 k-points, spin-polarised, 4 steps): 5 s on one H100 GPU.", "Our DFT code, PBEsol+U relaxation (20 atoms, 150 k-points, spin-polarised, 2 steps): 42 s on 16 vCPUs (AMD EPYC).", "Our DFT code, PBEsol+U single point with band energies (20 atoms, 150 k-points, bands at 222 k-points, spin-polarised): 4 s on one H100 GPU.", "Our DFT code, PBEsol+U single point with band energies (20 atoms, 150 k-points, bands at 14 k-points, spin-polarised): 74 s on 4 vCPUs (Intel Xeon 6975P-C).", "Our DFT code, PBEsol+U DFPT permittivity and Born charges with their ground state (20 atoms, 150 k-points, 600-point k-mesh for the field's response in a reduced basis, spin-polarised): 5.5 min on 32 vCPUs (AMD EPYC).", "phonopy, phonon spectrum and thermal properties from given force constants (20 atoms): 6 s on 4 vCPUs (AMD EPYC).", "phonopy, phonon density of states from given force constants (20 atoms): 3 s on 4 vCPUs (AMD EPYC).", "phonopy, phonon dispersion from given force constants (20 atoms): 2 s on 4 vCPUs (AMD EPYC).", "Together these used 127 vCPU-hours and 9 s of an H100."]}}